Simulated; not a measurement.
{"property": "capture of carriers at a defect's level", "host": "monoclinic HfO₂", "formula": "HfO2", "space_group": "P2_1/c", "defect": "F on a site of O next to Sn on a site of Hf", "symbol": "F_O–Sn_Hf", "level": "(0/-1)", "lies_on": "site 2 of O's 2 kinds (3 Hf at a mean 2.08 Å in the crystal)", "series": ["Capture at the levels of F_O–Sn_Hf in monoclinic HfO₂", "Capture at the (0/-1) level of F_O in monoclinic HfO₂, alone and with a neighbouring defect", "Capture at the (0/-1) level of Sn_Hf in monoclinic HfO₂, alone and with a neighbouring defect"], "method": "Every value is calculated by DFT, and not measured, in our plane-wave PAW DFT code. Each is under its method's name: the screened hybrid HSE06; DD-r²SCAN, which is r²SCAN with a share of 1/ε∞ = 0.22 of unscreened exact exchange; the middle-range hybrid HISS; or plain r²SCAN, whose gap is too narrow. The cell has 144 sites, on r²SCAN's lattice, with one mean-value k-point and smooth cutoffs centred on 510 eV (HSE06 and HISS) and 570 eV (DD-r²SCAN and r²SCAN). Each charge's start came from a search of many sites, shapes and spins in r²SCAN and HSE06, on an earlier build. HSE06 relaxed those starts. To find two states that a downhill path joins, one charge's structure is then given the other charge and relaxed. Each method relaxed both states at those spins, and followed each along the line through the minima, with closed shells kept unpolarised. Lower electronic states were searched for at both minima's structures, and not at the other points. The points take a looser SCF tolerance than the default, which moved a test's energy by under 0.2 meV. Where the carrier leaves its orbital on the defect, the difference of the two curves is extended as a straight line. Levels have Kumagai and Oba's correction (Phys. Rev. B 89, 195205), and count from that method's own band edges. The ions beyond the cell are added, as a second vibration that a point charge displaces, to the relaxation energies, Huang–Rhys factors, light, barriers and cross-sections. Cross-sections follow Alkauskas, Yan and Van de Walle (Phys. Rev. B 90, 075202), on each method's anharmonic curves. All take HSE06's electron–phonon coupling with the bands within 26 meV of the edge, uncorrected for the cell's charge, and a point charge's Sommerfeld factor at HSE06's harmonic mean mass. That analysis is by our own code. There is no spin–orbit coupling, dispersion term, vibrational entropy or narrowing of the gap by vibrations.", "lab_check": {"result": "This kind missed most of the marks that were set before it was compared with measurements. Only its levels passed. The figures are HSE06's, mostly for Si, Ge and GaN, and no gate oxide or silicon nitride was checked.", "levels": "Passed in HSE06 and DD-r²SCAN, and missed in the other two. 55 of 57 were found, and missed by 0.13 eV on average (10% of the gap), and by up to 0.67. DD-r²SCAN's missed by 0.13, HISS's by 0.18 and r²SCAN's by 0.28. Differences within a host missed by 0.14 eV, which is 90% of their mean size, though those over 0.2 eV had the right sign in 93% of pairs. The only three in oxides (Ga₂O₃ and ZnO) were all about 0.4 eV too shallow (34 to 71% of their depth). HSE06's gaps of GaN and AlN are 8% too narrow, and the other hybrids' 5 to 16% too wide. Oxides' gaps may be further off.", "relaxation_energies": "Missed. 20 were too large by 0.17 eV on average (53% of the measured mean), as an offset and not a factor, and the other hybrids' were larger still. In GaN about 0.07 eV of that comes from how the measured ones are defined. Changes within a host were good to 28%, and those over 0.1 eV had the right sign in 96% of pairs. Ten phonon energies were 37% too low, largely as they leave out the ions beyond the cell.", "light": "Missed. All 16 energies were too low, by 0.45 eV on average (17%; DD-r²SCAN's missed by 12% and HISS's by 11%) and by up to 1.3 in ZnO, though changes over 0.2 eV within a host all had the right sign. Ten widths in GaN were within 11% on average, but their order was unreliable.", "cross_sections": "Missed badly. 30 of 44 got a value. The 16 that release under three times their relaxation energy were off by a median factor of 10, and by up to 10⁵. The other 14 were off by a median factor of about 6,000, and by up to 10¹⁰ or more, nearly all too low, as were all 7 at attractive centres.", "barriers": "Missed. The cross-sections' own had a value for only 11, which missed by 0.02 eV on average, or as much as their size. Of the 16 classical barriers on the curves, 8 were under 0.1 eV, and the rest were 0.12 to 2.3 eV. So a high barrier or a small cross-section here doesn't show that the real capture is slow."}, "known_error": "A random sample, of 69 levels of 25 defects, was repeated in HSE06 in a cell about twice as large, at one k-point. In gaps over 2 eV the levels moved by 0.3% of the gap on average, the relaxation energies by 1.5% of their mean and the barriers by 5% of theirs. In narrower gaps those were 1.3%, 7% and 27%, the last mostly in a few cases. Cross-sections typically moved under twofold, but at worst by over 10⁵ (in Ge). By the later, fuller set of those repeats, about one in nine distances between the minima, and one in seven Huang–Rhys factors, moved by 10% or more. Searching 26 crossings in all coordinates changed their barriers by about 20% of their mean, and lowered 5 by over 0.1 eV. In a small cell, VASP's HSE06 repeated 172 sums of the two relaxation energies to 0.3% of their mean in the wider gaps, and to 0.5% in the narrower. In one more it ended in another electronic state, and was 55% higher. A barrier that rests on an extended curve is rough. Searching 61 defects again, with three times the random moves, found a lower state at 7 of their 183 stable charges (4%).", "definitions": "Q is the mass-weighted distance along the straight line from the higher charge's minimum (x = 0) to the lower's (x = 1). A charge's relaxation energy is its energy at the other's structure above its own minimum. Its phonon energy is from the cell's curvature along Q about that minimum, and its Huang–Rhys factor counts the phonons in its relaxation. A barrier on the curves is the least classical energy at which the two states meet, with the carrier at its band's edge. Tunnelling or a crossing off the line can make a real activation energy far lower, and a repulsive centre's field adds to it. Marcus's is (released − λ)²/4λ, for the mean relaxation energy λ, where the two are within twofold. A capture is inverted if it releases more than the final charge's relaxation energy. Light's energies are vertical ones, between the level and that band's edge. They're given where they lie in the gap and both charges keep the carrier on the defect, and don't show that it glows. A width is at half height, for a Gaussian. It takes one vibration along the line for all those in the cell, and so is narrower than they would give wherever soft and stiff ones both take part. A cross-section is for direct capture by many phonons alone, into one final structure, and is the coefficient over √(3kT/m), with the density-of-states mass. It leaves out capture through excited or hydrogen-like states, other vibrations, Auger capture and light, so a real one can be far larger. The carrier is taken to be in its band, though many oxides trap holes by themselves. A host's atom between the sites, with an empty site beside it, has sometimes just swung aside by about 1 Å, with its bonds whole. A small v is a vacancy.", "notes_with_values_in_HSE06_unless_they_name_another_method": ["In this host HSE06 traps a hole with no defect, about 0.11 eV from its band's edge. So a defect binds one only by as much as its level is deeper than that.", "Some of these results are doubtful; see the notes after them."], "band_gap_eV": {"HSE06": 5.72, "DD-r²SCAN": 6.58, "HISS": 6.58, "r²SCAN": 4.59}, "level_above_valence_band_eV": {"HSE06": 3.93, "DD-r²SCAN": 4.49, "HISS": 4.63, "r²SCAN": 3.23}, "distance_between_the_minima_u½Å": {"HSE06": 2.02, "DD-r²SCAN": 2.09, "HISS": 2.11, "r²SCAN": 1.99}, "longest_move_of_an_atom_Å": {"HSE06": 0.16, "DD-r²SCAN": 0.16, "HISS": 0.17, "r²SCAN": 0.16}, "part_of_each_relaxation_energy_from_ions_beyond_the_cell_eV": 0.28, "states": [{"charge": 0, "net_spin_μB": 1, "structure_in_HSE06": "One F lies on a 3-fold site of O, with 2 Hf at 2.08 to 2.22 Å, 1 Sn at 2.34 Å and 2 O at 2.46 to 2.64 Å. One Sn lies on a 7-fold site of Hf, with 6 O at 2.05 to 2.55 Å and 1 F at 2.34 Å. Those two atoms are 2.34 Å apart.", "relaxation_energy_eV": {"HSE06": 1.22, "DD-r²SCAN": 1.28, "HISS": 1.34, "r²SCAN": 1.13}, "phonon_energy_meV": {"HSE06": 45, "DD-r²SCAN": 45, "HISS": 47, "r²SCAN": 44}, "Huang_Rhys_factor": {"HSE06": 24.0, "DD-r²SCAN": 25.0, "HISS": 26.0, "r²SCAN": 23.0}}, {"charge": -1, "net_spin_μB": 0, "structure_in_HSE06": "One F lies on a 3-fold site of O, with 2 Hf at 2.05 to 2.19 Å, 1 Sn at 2.38 Å and 2 O at 2.41 to 2.64 Å. One Sn lies on a 7-fold site of Hf, with 6 O at 2.11 to 2.67 Å and 1 F at 2.38 Å. Those two atoms are 2.38 Å apart.", "relaxation_energy_eV": {"HSE06": 1.17, "DD-r²SCAN": 1.22, "HISS": 1.3, "r²SCAN": 1.04}, "phonon_energy_meV": {"HSE06": 42, "DD-r²SCAN": 42, "HISS": 43, "r²SCAN": 41}, "Huang_Rhys_factor": {"HSE06": 24.0, "DD-r²SCAN": 26.0, "HISS": 27.0, "r²SCAN": 22.0}}], "electron_capture": {"reaction": "F_O–Sn_Hf(0) + e⁻ → F_O–Sn_Hf(-1)", "centre": "neutral", "energy_released_eV": {"HSE06": 1.79, "DD-r²SCAN": 2.09, "HISS": 1.94, "r²SCAN": 1.36}, "barrier_on_the_curves_eV": {"r²SCAN": 0.03}, "Marcus's_barrier_eV": {"HSE06": 0.07, "DD-r²SCAN": 0.14, "HISS": 0.07, "r²SCAN": 0.02}, "emitted_light_eV": {"HSE06": 0.62, "DD-r²SCAN": 0.87, "HISS": 0.65, "r²SCAN": 0.32}, "its_width_at_0_K_eV": {"DD-r²SCAN": 0.57}, "absorbed_light_that_frees_the_carrier_eV": {"HSE06": 3.01, "DD-r²SCAN": 3.37, "HISS": 3.29, "r²SCAN": 2.49}, "direct_multiphonon_cross_section_at_300_K_cm²": {"HSE06": 2.6e-15, "DD-r²SCAN": 3.5e-16, "HISS": 2.8e-15, "r²SCAN": 1.3e-14}, "its_range_among_the_hybrids_in_decades": 0.9, "in_HSE06": {"coupling_eV_per_u½Å": 0.048, "coupling_taken_at": "F_O–Sn_Hf(-1)", "Sommerfeld_factor_at_300_K": 1.0, "coefficient_at_300_K_cm³_per_s": 2.4e-08, "cross_section_cm²": {"150 K": 2.5e-15, "450 K": 3.1e-15}, "its_activation_energy_near_300_K_eV": 0.01}}, "hole_capture": {"reaction": "F_O–Sn_Hf(-1) + h⁺ → F_O–Sn_Hf(0)", "centre": "attractive", "energy_released_eV": {"HSE06": 3.93, "DD-r²SCAN": 4.49, "HISS": 4.63, "r²SCAN": 3.23}, "Marcus's_barrier_eV": {"HSE06": 1.57, "DD-r²SCAN": 2.1, "HISS": 2.08, "r²SCAN": 1.05}, "emitted_light_eV": {"HSE06": 2.71, "DD-r²SCAN": 3.21, "HISS": 3.29, "r²SCAN": 2.1}, "its_width_at_0_K_eV": {"HSE06": 0.59, "DD-r²SCAN": 0.6, "HISS": 0.61, "r²SCAN": 0.56}, "absorbed_light_that_frees_the_carrier_eV": {"HSE06": 5.1, "DD-r²SCAN": 5.71, "HISS": 5.93, "r²SCAN": 4.27}, "doubts_on_the_cross_section": "In HSE06 the capture releases over three times its relaxation energy, where one vibration gives far too little, and other routes usually take over. An attractive centre often captures much faster through its hydrogen-like states.", "direct_multiphonon_cross_section_at_300_K_cm²": {"HSE06": "under 1e-24", "DD-r²SCAN": "under 1e-24", "HISS": "under 1e-24", "r²SCAN": 8e-24}, "in_HSE06": {"coupling_eV_per_u½Å": 0.0071, "coupling_taken_at": "F_O–Sn_Hf(0)", "Sommerfeld_factor_at_300_K": 15.0}}, "agreement_between_methods": {"the_level_lies": {"in the gap's upper half": "HSE06, DD-r²SCAN, HISS and r²SCAN"}, "the_lower_barrier_on_the_curves_is": {"the electron's": "HSE06, DD-r²SCAN, HISS and r²SCAN"}, "the_electron's_capture_is": {"inverted": "HSE06, DD-r²SCAN, HISS and r²SCAN"}, "the_hole's_capture_is": {"inverted": "HSE06, DD-r²SCAN, HISS and r²SCAN"}, "range_of_λ_among_the_hybrids_as_percent_of_its_mean": 10}, "atoms_in_HSE06": {"orbital_that_takes_the_carrier": "By Löwdin's projections at x = 0.5 and one k-point, which can make like atoms differ, it has 51% on Sn1 (mostly s), 6% on O4 (mostly p) and 6% on O1 (mostly p), and 2% on the half of the atoms that is furthest from the defect.", "bonds_and_near_distances_that_change_most_Å_from_0_to_-1": ["O5–Sn1 2.319 → 2.537", "O2–Sn1 2.131 → 2.273", "O4–Sn1 2.211 → 2.348", "O3–Sn1 2.150 → 2.275", "O7–Sn1 2.552 → 2.669", "Hf3–O4 2.179 → 2.099"], "columns": "atom | place at x = 0, in Å from the defect's middle | move to x = 1, in Å | moments at x = 0 and 1, in μB | Bader charges likewise", "nearest_atoms": ["F1 | 0.63 0.90 -0.42 | -0.01 0.12 0.00 | 0.04 0.00 | -0.82 -0.82", "Sn1 | -0.63 -0.90 0.42 | 0.06 0.00 -0.06 | 0.42 0.00 | 2.10 1.57", "O1 | 1.19 -1.82 0.62 | 0.08 -0.05 0.06 | 0.07 0.00 | -1.34 -1.36", "Hf1 | 2.40 1.95 -0.13 | 0.01 0.01 0.00 | 0.01 0.00 | 2.77 2.77", "O2 | -1.74 -2.32 1.54 | -0.07 -0.05 0.02 | 0.03 0.00 | -1.39 -1.40", "O3 | 0.15 -0.05 2.23 | 0.01 0.00 0.11 | 0.05 0.00 | -1.35 -1.36", "O4 | -1.34 -2.27 -1.17 | -0.07 -0.09 -0.11 | 0.09 0.00 | -1.38 -1.39", "Hf2 | -0.22 1.48 -2.38 | -0.01 0.00 -0.01 | 0.01 0.00 | 2.78 2.78", "O5 | -2.27 0.44 1.36 | -0.10 0.09 0.09 | 0.06 0.00 | -1.39 -1.40", "O6 | 1.55 2.54 -2.01 | 0.02 0.01 -0.02 | 0.00 0.00 | -1.37 -1.37", "O7 | -1.76 0.43 -1.44 | -0.08 0.06 -0.09 | 0.06 0.00 | -1.39 -1.39", "O8 | 1.12 3.37 0.58 | 0.02 0.03 -0.01 | 0.00 0.00 | -1.36 -1.36", "O9 | 0.98 -0.05 -3.00 | 0.00 0.00 0.01 | 0.00 0.00 | -1.36 -1.37", "Hf3 | -0.20 -3.73 -2.30 | -0.01 0.00 -0.01 | 0.01 0.00 | 2.77 2.77"]}, "curves_in_HSE06": {"columns": "x | Q in u½Å | the cell's energy in eV above its own minimum, of F_O–Sn_Hf(0) | of F_O–Sn_Hf(-1). Brackets mark a point that the curve leaves out, as one charge's electrons are changing their state there or before it, and a dash one that wasn't obtained.", "points": ["-1.77 | -3.57 | 2.554 | –", "-1.17 | -2.37 | 1.335 | (3.257)", "-0.76 | -1.54 | 0.597 | (2.450)", "-0.38 | -0.76 | 0.146 | 1.616", "0.00 | 0.00 | 0.000 | 0.883", "0.25 | 0.51 | 0.062 | 0.502", "0.50 | 1.01 | 0.244 | 0.223", "0.75 | 1.52 | 0.538 | 0.056", "1.00 | 2.02 | 0.935 | 0.000", "1.40 | 2.82 | 1.755 | 0.136", "1.83 | 3.71 | 2.899 | 0.590", "2.30 | 4.65 | 4.323 | 1.386", "2.80 | 5.66 | (6.042) | 2.583"]}, "host_crystal": {"primitive_cell_Å": ["5.1136 0.0000 -0.0068", "0.0000 5.1816 0.0000", "-0.8647 0.0000 5.2237"], "supercell_matrix": [[-1, 2, -1], [1, 2, 1], [2, -1, -1]], "nearest_image_Å": 12.4, "means_over_directions_in_r²SCAN": {"optical_permittivity": 4.55, "static_permittivity": 17.6, "mean_longitudinal_optical_phonon_meV": 83}, "masses_of_one_band_and_valley_in_HSE06": {"electron": {"density_of_states": 1.6, "harmonic_mean": 1.3}, "hole": {"density_of_states": 3.1, "harmonic_mean": 2.7}}}, "notes_on_the_results": {"notes_with_values_in_HSE06_unless_they_name_another_method": ["F_O–Sn_Hf(0) is never the lowest charge (a negative U), by at least 0.24 eV: +1 and -1 are equal at 4.17 eV from the valence band's edge."]}, "run_times": ["HSE06 relaxation and search for lower electronic states in our DFT code, 3 runs (144 atoms): 31 to 34 s each on one H100.", "HSE06 in our DFT code: both charges' relaxations, the points of both curves, and the searches for lower electronic states (144 atoms): 229 s on one H100.", "HSE06 relaxation of the perfect supercell, and band edges in the primitive cell, in our DFT code (144 atoms): 19 s on one H200.", "HSE06 electron–phonon couplings with the band edges in our DFT code (144 atoms): 158 s on one H100.", "DD-r²SCAN in our DFT code: both charges' relaxations, the points of both curves, and the searches for lower electronic states (144 atoms): 307 s on one H100.", "DD-r²SCAN relaxation of the perfect supercell, and band edges in the primitive cell, in our DFT code (144 atoms): 26 s on one H200.", "HISS in our DFT code: both charges' relaxations, the points of both curves, and the searches for lower electronic states (144 atoms): 297 s on one H100.", "HISS relaxation of the perfect supercell, and band edges in the primitive cell, in our DFT code (144 atoms): 49 s on one H200.", "r²SCAN in our DFT code: both charges' relaxations, the points of both curves, and the searches for lower electronic states (144 atoms): 1,102 s on 32 vCPUs (Intel Xeon 6975P-C).", "r²SCAN relaxation of the perfect supercell, and band edges in the primitive cell, in our DFT code (144 atoms): 21 s on 32 vCPUs (AMD EPYC)."]}